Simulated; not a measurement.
{"formula": "LaSbS2Br2", "space_group": "P2_1/c", "property": "the gap and the moments in a hybrid functional", "method": {"name": "a hybrid functional, starting from the crystal as relaxed in r²SCAN+rVV10", "program": "dft", "settings": {"hybrid": "B3LYP"}, "run_in": "B3LYP", "as_run": ["The DFT code calculated the crystal as relaxed in r²SCAN+rVV10, with no atom moved, in B3LYP, which has 20% exact exchange at every range, with parameters fitted to molecules."], "in_general": "Bands and any moments are made self-consistent in the hybrid from the ground state's magnetic order, with atoms held and without spin–orbit coupling. The less a crystal screens, the more exact exchange it needs. In our tests against 125 nonmagnetic solids' measured gaps, HSE06 was mostly nearer where PBE0 gave under 5 eV, which averaged 0.5 too wide. PBE0 was nearer above. Beyond 6.5 eV both fell short. The DFT code gives the levels and the moments, and our own scripts find the band edges among them."}, "notes": ["The DFT code calculated the crystal as relaxed in r²SCAN+rVV10, with no atom moved, in B3LYP, which has 20% exact exchange at every range, with parameters fitted to molecules."], "values": {"band_gap_by_B3LYP_in_eV": 3.4}, "structure": {"cell": {"a": 8.796, "b": 9.226, "c": 17.235, "beta": 104.43}, "sites": [["La", "4e", 0.1125, 0.1307, 0.2354], ["La", "4e", 0.3775, 0.6239, 0.256], ["Sb", "4e", 0.2277, 0.6584, 0.9462], ["Sb", "4e", 0.2328, 0.0464, 0.9569], ["S", "4e", 0.0287, 0.6498, 0.4492], ["S", "4e", 0.1613, 0.6699, 0.8017], ["S", "4e", 0.1644, 0.0703, 0.8121], ["S", "4e", 0.4262, 0.6481, 0.4483], ["Br", "4e", 0.0532, 0.617, 0.1261], ["Br", "4e", 0.3375, 0.5668, 0.6573], ["Br", "4e", 0.3419, 0.1801, 0.6647], ["Br", "4e", 0.4223, 0.1208, 0.3685]], "relaxed_in": "r²SCAN+rVV10", "starting_structure": "a measured one from the Crystallography Open Database"}, "notes_on_the_results": {"notes": ["Band gap (B3LYP): 3.40 eV, indirect, from a point near k = (0.47, 0.21, 0.14) to a point near k = (0.27, 0, −0.56). At their nearest, the two edges' k-points lie 0.22 Å⁻¹ apart. The least direct gap is 3.45 eV, at a point near k = (0.39, 0, −0.61). r²SCAN+rVV10's own gap is 2.45 eV, and its least direct gap is 2.49 eV. Here k is in the reciprocal axes of the conventional cell."]}, "run_times": {"this_calculation": ["B3LYP single point with band energies (48 atoms, 4 k-points, bands at 9 k-points): 3.6 min on 32 vCPUs (Intel Xeon)."]}}